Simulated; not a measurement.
{"formula": "MoMn2Co", "space_group": "Fm-3m", "property": "relaxed structure and formation energy", "method": {"name": "r²SCAN", "program": "dft", "known_error": "On magnetic metals in our tests, it missed measured formation enthalpies by 0.08 eV per atom and volumes by 2% on average. Its competing phases and elements may have used any of our builds. Put on one zero, their energies agreed within 0.13 meV per atom in nine of ten, but about one magnetic run in fifty ended in another state."}, "notes": ["A learned potential took the relaxation's first steps, and DFT finished it. No distortion of lower symmetry was looked for, except any that an order of spins or orbitals brings, so the crystal may be unstable against one.", "The hull is built from a list of measured and predicted phases of these elements, in the same method. Most of those were relaxed by a learned potential and then loosely by DFT, which in a few left the potential's cell as it was.", "In our tests the cohesive energies of 22 transition metals missed by 0.4 eV per atom on average, and a compound carries its elements' errors in proportion.", "The states at the Fermi level are averaged over about 0.1 eV.", "The formation energy is relative to bcc Mo, antiferromagnetic δ-Mn (lower in r²SCAN than its usual form) and ferromagnetic fcc Co (lower in r²SCAN than its usual form).", "Our list of phases has no other structure of this formula, so none was compared.", "r²SCAN puts the magnetic metals Cr, Fe and Co too low in energy beside many of their compounds, so one that has been made can seem unstable, most of all where that element is among its competing phases. In our tests, the formation energies of CoSb, Co₂P, Zr₂Co, HfCo₂, FeGe, FeSi and Cr₃Si lay about 0.1 to 0.2 eV per atom above measured ones, but those of Pt's alloys with Cr or Fe (CrPt₃, FePt, FePt₃ and Fe₃Pt) lay about as far below.", "r²SCAN can give a metal moments that are too large, or that the real one lacks, and can choose the wrong order."], "values": {"formation_energy_eV_per_atom": 0.011, "energy_above_hull_meV_per_atom": 181, "cohesive_energy_eV_per_atom": 4.19, "band_gap_eV": 0.0, "states_at_fermi_level_per_eV_per_atom": 0.42, "unenhanced_sommerfeld_coefficient_mJ_per_K2_per_mol_of_atoms": 0.99, "density_g_per_cm3": 8.62, "volume_Å3_per_atom": 12.75, "magnetic_order": "ferrimagnetic", "kind_of_order_is_decided_in_this_method": true, "net_moment_μB_per_formula_unit": 5.2, "dimensions_of_bonding": 3, "is_polar": false, "nearest_neighbours_Å": {"Mn–Co": 2.55, "Mo–Mn": 2.55}, "neighbours": {"Mo": "8 Mn at 2.55 Å and 6 Co at 2.94 Å", "Mn": "4 Mo at 2.55 Å, 4 Co at 2.55 Å and 6 Mn at 2.94 Å", "Co": "8 Mn at 2.55 Å and 6 Mo at 2.94 Å"}, "lowest_mixture_of_other_formulas": [{"formula": "Mn2Co", "space_group": "I4/mmm", "share_of_atoms": 0.75, "formation_energy_eV_per_atom": -0.227, "structure_is_from": "our own calculations"}, {"formula": "Mo", "share_of_atoms": 0.25}], "energy_above_that_mixture_meV_per_atom": 181}, "structure": {"cell": {"a": 5.886}, "sites": [["Mo", "4a", 0, 0, 0], ["Mn", "8c", 0.25, 0.25, 0.25], ["Co", "4b", 0.5, 0.5, 0.5]], "relaxed_in": "r²SCAN", "before_relaxation": {"source": "a calculated one from the Alexandria database", "space_group": "Fm-3m", "cell": {"a": 5.867}, "sites": [["Mo", "4a", 0, 0, 0], ["Mn", "8c", 0.25, 0.25, 0.25], ["Co", "4b", 0.5, 0.5, 0.5]]}}, "notes_on_the_results": {"notes": ["The relaxed crystal is itself among the listed phases, one built by analogy with a form of CrMn₂Co."]}, "run_times": {"relaxation_and_ground_state": ["The learned potential PET-OMat, first guess at the structure, which DFT may not use (4 atoms): 8 s on 4 vCPUs (AMD EPYC).", "r²SCAN single point (4 atoms, 6×6×6 k-mesh, spin-polarised): 8 s on 4 vCPUs (AMD EPYC).", "r²SCAN relaxation (4 atoms, 9×9×9 k-mesh, spin-polarised, 6 steps): 12 s on 4 vCPUs (AMD EPYC).", "r²SCAN relaxation, 3 runs (spin-polarised): from 9 s (4 atoms, 16×16×16 k-mesh, 4 steps) to 22 s (8 atoms, 392 k-points, 16 steps) on 16 vCPUs (AMD EPYC), summing to 43 s.", "r²SCAN single point, 13 runs (light settings): from 4 s (4 atoms, 9×9×9 k-mesh) to 14 s (8 atoms, 432 k-points, spin-polarised) on 4 vCPUs (AMD EPYC), summing to 1.9 min.", "r²SCAN single point (8 atoms, 768 k-points, spin-polarised): 11 s on 16 vCPUs (AMD EPYC).", "r²SCAN single point with band energies (4 atoms, 16×16×16 k-mesh, bands at 145 k-points, spin-polarised): 12 s on 4 vCPUs (AMD EPYC).", "Together these used 25 vCPU-minutes."]}}